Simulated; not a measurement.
{"formula": "TlAlVF6", "space_group": "Imma", "property": "refractive index and optical absorption", "method": {"name": "r²SCAN+U by independent particles, moved to HSE06's gap, without excitons, local fields, phonons or spin–orbit coupling", "program": "dft", "known_error": "We have no test on magnets, and in our tests on 54 other crystals with direct gaps over 1.2 eV, it missed the refractive index measured below the gap by 3% on average."}, "notes": ["In a magnet one shift for all transitions is crude, and those within an ion's own shell, which colour many such crystals, are missing. If p, d or f levels of Tl form a band edge, spin–orbit coupling mixes them, which can brighten a weak or forbidden transition, though not one that parity forbids, and can shrink the spread between polarisations.", "Spin–orbit coupling, which is left out, narrows the band gap by an estimated 0.36 eV, and may move the onsets by as much. A solar cell's efficiency could be far from this one.", "The onsets share the error of HSE06's gap. In our tests on 44 magnetic insulators of 3d metals, HSE06 missed the measured gap, mostly an edge of absorption, by 0.7 eV on average, and was usually too wide.", "Coordinates of k are in the reciprocal axes of the conventional cell.", "The remaining notes are on the crystal's structure and ground state.", "In our tests on five chlorides and bromides, the gap in r²SCAN with a U was up to 1.5 eV too narrow. We have tested no fluoride, whose gap may be several eV too narrow.", "With spin–orbit coupling a gap in r²SCAN+U is usually too narrow, so it needn't be nearer the real one than the gap without.", "r²SCAN+U can choose the wrong magnetic order, or give one to a crystal that really has none."], "structure": {"cell": {"a": 7.106, "b": 7.177, "c": 10.053}, "sites": [["Tl", "4e", 0, 0.25, 0.6315], ["Al", "4c", 0.25, 0.25, 0.25], ["V", "4a", 0, 0, 0], ["F", "4e", 0, 0.25, 0.2847], ["F", "4e", 0, 0.25, 0.8976], ["F", "16j", 0.2206, 0.0726, 0.1263]], "relaxed_in": "r²SCAN+U (U = 1 eV on V)", "starting_structure": "a calculated one from the Alexandria database"}, "values": {"refractive_index_at_long_wavelengths": 1.59, "electronic_permittivity": 2.54, "refractive_index_at_589_nm": 1.62, "refractive_index_at_589_nm_by_polarisation": {"along a": 1.62, "along b": 1.62, "along c": 1.63}, "birefringence_at_long_wavelengths": 0.013, "birefringence_at_589_nm": 0.019, "abbe_number": null, "onset_of_direct_absorption_at_1_per_μm_eV": 2.75, "onset_above_band_gap_eV": 0.09, "onset_of_direct_absorption_at_10_per_μm_eV": 7.23, "direct_absorption_at_589_nm_per_μm": 0, "efficiency_of_an_ideal_solar_cell_0.5_μm_thick_by_direct_absorption_percent": 7.2}, "ground_state": {"method": "r²SCAN+U", "program": "dft", "energy_above_hull_meV_per_atom": 0, "magnetic_order": "antiferromagnetic"}, "notes_on_the_results": {"notes": ["Every transition is moved up by 0.94 eV, which makes the least direct gap 2.66 eV, as in HSE06. That is also its band gap, to within 0.02 eV.", "The transition across r²SCAN+U's least direct gap, at a point near k = (0.67, 0, 0), is weak: its Kane energy 2|p|²/m is 0.02 eV, as a mean over polarisations (0.00 along a, 0.02 along b and 0.04 along c). No transition at that point up to 3.0 eV higher has a mean Kane energy of 1 eV.", "Some polarisation reaches 1 per μm at 2.69 eV, and at 2.96 eV all of them do, a spread of 0.27 eV. By axis, it is first reached at 2.77 eV along a, 2.96 eV along b and 2.69 eV along c.", "Up to 10 eV, the mean ε₂, smoothed by 0.1 eV, has 7 peaks, of which the lowest in energy and the most prominent are 0.25 at 3.2 eV, 3.3 at 8.1 eV, 2.3 at 8.8 eV and 3.9 at 9.5 eV.", "The mean index rises by 0.0365 from 656 to 486 nm, for an Abbe number of 17.1, which doesn't count, since the crystal absorbs at or near those wavelengths.", "Sunlight (AM1.5G) offers 4.5 mA/cm² above the band gap of 2.65 eV, of which a film 500 nm thick on a mirror, with no reflection at its front, absorbs 3.4. With only the radiative loss of a perfect absorber with that gap, a film's efficiency would be 7.2%."]}, "run_times": {"this_property": ["HSE06 single point with band energies (18 atoms, 3×3×3 k-mesh, bands at 4 k-points, spin-polarised): 34 s on 16 vCPUs (Intel Xeon).", "r²SCAN+U single point with independent-particle optics (18 atoms, 144 k-points, 72-point k-mesh for the optics, 136 bands, k·p interpolation between the k-points, spin-polarised): 33 s on 16 vCPUs (Intel Xeon).", "r²SCAN+U single point with independent-particle optics (18 atoms, 144 k-points, 1 k-point for the optics, 37 empty bands, spin-polarised): 45 s on 16 vCPUs (AMD EPYC).", "Together these used 30 vCPU-minutes."]}}